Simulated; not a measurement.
{"formula": "Co5Ga3Sn2", "space_group": "Cmcm", "property": "magnetic moments under pressure", "method": {"name": "r²SCAN, from cells of slightly less and more volume with the shape and atoms relaxed, at 0 K", "program": "dft", "known_error": "In our tests of r²SCAN on three strongly magnetic metals, the net moment's fall with pressure was within 12% of the measured one in two of them, but three times too small in YFe₂, and in 29 crystals whose d ln m/d ln V was 1 or more, another meta-GGA found no magnetic order in half, and typically differed by a factor of two in the rest."}, "notes": ["The values leave out spin–orbit coupling.", "The remaining notes are on the crystal's structure and ground state.", "r²SCAN puts the magnetic metals Cr, Fe and Co too low in energy beside many of their compounds, so one that has been made can seem unstable, most of all where that element is among its competing phases. r²SCAN puts grey tin, the reference for Sn, about 0.1 eV per atom too far below white tin, the metal (against the real difference in Mehl et al., arXiv:2010.07168). So a metal's formation energy can be about 0.1 eV too high for each Sn atom, as our fit to measured intermetallics also finds, with a wide scatter. That changes its energy above the hull only where elemental Sn is a competing phase.", "A non-collinear magnetic order, of which none was calculated, may be lower.", "r²SCAN can give a metal moments that are too large, or that the real one lacks, and can choose the wrong order."], "values": {"log_moment_slope_with_log_volume": 2.16, "hydrostatic_bulk_modulus_GPa": 130}, "structure": {"cell": {"a": 4.165, "b": 12.019, "c": 11.394}, "sites": [["Co", "4c", 0, 0.3366, 0.25], ["Co", "8f", 0, 0.1614, 0.1257], ["Co", "8f", 0, 0.4893, 0.6217], ["Ga", "4a", 0, 0, 0], ["Ga", "8f", 0, 0.3306, 0.016], ["Sn", "4c", 0, 0.6997, 0.25], ["Sn", "4c", 0, 0.9707, 0.25]], "relaxed_in": "r²SCAN", "starting_structure": "a guess, made by putting other elements into another crystal's structure, and relaxing or resizing it with learned potentials"}, "ground_state": {"method": "r²SCAN", "program": "dft", "energy_above_hull_meV_per_atom": 97, "magnetic_order": "antiferromagnetic"}, "notes_on_the_results": {"notes": ["With 2% less and more volume (steps of 0.02 in ln V), and the shape and atoms relaxed, in the same magnetic order, the pressure changes by +2.76 and −2.43 GPa, which is a bulk modulus of 130 GPa. Each 1% of volume changes a by 0.29%, b by 0.31% and c by 0.40%.", "The integral of the spin density's size, which is 0.70 μB per atom, changes by −4.25% when squeezed and by +4.41% when stretched, so d ln m/d ln V is 2.16.", "The remaining notes are on the crystal's structure and ground state.", "Against the structure on which the magnetic orders were first compared, the lowest one's relaxation shifts atoms by up to 0.10 Å."]}, "run_times": {"this_property": ["r²SCAN relaxation in a fixed cell, 6 runs (40 atoms, 162 k-points, spin-polarised): from 1.9 min (3 steps) to 5.0 min (4 steps) on 16 vCPUs, summing to 22 min."]}}